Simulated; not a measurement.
{"material": "amorphous SiO₂/largely crystalline HfO₂ with an oxide layer of 50% Sc and 50% Y", "family": "dipole layers between amorphous silica and largely crystalline hafnia", "design": {"dopant": "Y", "codopant": "Sc", "share": 50}, "added_cations_1e14_per_cm2": {"Sc": 3.63, "Y": 3.63}, "method": "Learned potentials made this structure. NEP89 quenched the two films, and PET-MAD relaxed them, and then, with every mass set to 25 u, melted the middle of the stack at 5000 K, held it at 3200 K for 4.5 ps, cooled it to 1400 K in 9 ps and then to 100 K, and relaxed it. r²SCAN at 500 eV (PAW, Γ point, dipole correction) then relaxed it for up to 12 steps, towards 0.12 eV/Å. Atoms tagged 0 stayed where the potentials put them, and those tagged 2 moved as one body. The undoped stacks' and crystalline oxides' values were calculated beforehand in the DFT code, with the same PAW files. A threshold shift is the vacuum step of a blank, which is the same stack with a layer of HfO₂, less this stack's.", "check_against_measurements": "This method missed its check: for six elements, differences between mean shifts were 0.32 V off, where 0.25 was allowed and predicting no change gives 0.44. That supports a large change's direction, and not its size. The other quantities are unchecked. Measured with Sc alone, in other stacks: −0.05 V for a whole film of its oxide, with fixed charge taken out (Adachi et al., ECS Transactions 11(4), 157, 2007). Measured with Y alone, in other stacks: −0.14 V for 0.1 nm of its oxide, and −0.22 V for 0.7 nm (Zheng et al., IEEE Transactions on Electron Devices, 2022).", "limits": "There is no silicon channel, gate metal or fixed charge, and the layer was put at the interface by hand. The potentials have no explicit long-range electrostatics. PET-MAD's energies favour large dipoles more than r²SCAN's do, so it probably exaggerates differences between layers. The slab's free faces can set its gap. The melt's height is fixed by an assumed volume for each oxide, which the added thickness mostly repeats.", "note": "This is one small glass. Its step scatters from glass to glass by 0.6 to 1.2 V, depending on the layer, so only the mean of many is a prediction. A state's shares are as the DFT code divides it among the atoms, and another division would give other shares.", "zero_of_the_shifts": "The blank only adds HfO₂ to HfO₂, which should shift nothing, yet its vacuum step lies 0.26 ± 0.05 V from that of the stack with no layer, for an unknown cause. So the zero of these shifts is unsure by about that much, and those from the blank were mostly more negative than the measured ones.", "threshold_shift_of_all_cells_V": {"mean": -0.287, "standard_error": 0.081, "cells": 128, "mean_from_the_stack_with_no_layer": -0.023}, "r2SCAN": {"vacuum_step_hafnia_less_silica_eV": -0.535, "slab_gap_eV": 4.113, "highest_filled_state_shares": {"O": 0.94, "Si": 0.03, "Hf": 0.0, "Sc": 0.0, "Y": 0.02}, "lowest_empty_state_shares": {"O": 0.48, "Si": 0.05, "Hf": 0.33, "Sc": 0.02, "Y": 0.12}, "threshold_shift_V": -1.242, "largest_force_left_eV_per_angstrom": 0.079, "dopants": {"Sc": {"effective_coordination_number": 4.77, "oxygen_bond_angstrom": 2.063, "share_of_its_oxygens_on_Si": 0.63, "share_of_its_oxygens_on_Hf": 0.47}, "Y": {"effective_coordination_number": 5.07, "oxygen_bond_angstrom": 2.257, "share_of_its_oxygens_on_Si": 0.56, "share_of_its_oxygens_on_Hf": 0.5}}, "Si_O_Si_bridges": 37, "oxygens_on_one_Si": 22, "O_O_bonds": 0}, "structure_from_the_learned_potentials": {"cell_angstrom": [10.5, 10.5, 29.0], "elements": "O O Si O Si Si Si O O O O Si O O O O O O O Si O Si O Si O Si Si O O Si O Si O O O O O Si O O Si O Si Si O O Si O O O O Si Si O O O Si O Si O O O O O O O O Si O Si Si O O O O O Hf O O Hf Hf Hf O O Hf O O O O O Hf O O Hf Hf Hf Hf O O O O O Hf O Hf O O O Hf O O O O O O O Hf Hf Hf Hf Hf O Hf Hf O O O O O O Hf O O Hf O O O Hf O O Hf O O O Sc Y Y O O O O Y O Y Sc O O O O O Sc Sc O O", "tags": "10101110010010010110101010010010010000111011101000000100111001110110001011212111111121122221121212111121122121122222111111212111111121111221111111111111111111111111", "positions_angstrom": [[3.476, 1.568, 10.144], [4.858, 1.587, 7.681], [6.317, 5.855, 10.172], [4.294, 5.002, 6.76], [1.678, 10.302, 13.337], [2.871, 2.108, 11.586], [8.663, 3.32, 16.299], [9.667, 4.363, 6.164], [8.791, 8.791, 8.307], [1.414, 2.819, 11.403], [9.619, 6.216, 7.827], [8.195, 3.984, 6.785], [5.61, 4.959, 13.468], [8.882, 0.385, 5.213], [7.023, 5.058, 6.429], [9.281, 3.629, 10.771], [2.601, 3.229, 5.948], [2.354, 5.955, 10.202], [7.32, 1.942, 10.288], [2.325, 1.642, 6.049], [1.994, 3.804, 16.788], [7.65, 1.052, 6.058], [2.381, 6.473, 17.46], [9.894, 7.629, 8.564], [5.603, 8.366, 13.126], [5.708, 5.776, 7.016], [1.197, 8.036, 6.288], [10.314, 5.769, 11.924], [0.794, 8.129, 7.885], [0.125, 5.529, 6.734], [8.954, 7.781, 12.708], [8.999, 10.402, 8.313], [2.305, 1.253, 7.652], [3.112, 5.648, 12.976], [0.942, 1.291, 5.306], [7.701, 0.554, 7.61], [5.988, 5.991, 8.604], [3.509, 1.893, 8.559], [7.708, 6.529, 10.734], [9.056, 1.059, 12.304], [4.096, 4.454, 13.312], [0.524, 9.231, 5.435], [6.248, 9.824, 12.996], [3.568, 7.08, 10.104], [0.813, 9.2, 12.576], [8.339, 3.732, 8.382], [2.296, 3.191, 15.299], [3.242, 3.494, 8.568], [4.696, 9.592, 7.125], [5.389, 7.23, 6.355], [7.774, 2.646, 6.006], [4.857, 0.524, 6.423], [4.173, 8.086, 7.032], [6.614, 4.288, 10.396], [3.883, 7.493, 8.526], [3.593, 0.827, 5.44], [7.912, 3.42, 9.97], [3.05, 8.227, 11.071], [9.155, 6.842, 11.427], [1.544, 5.079, 7.394], [6.196, 0.616, 5.525], [3.7, 4.034, 14.952], [3.873, 3.108, 12.394], [10.05, 7.443, 10.154], [0.556, 6.672, 5.667], [9.137, 0.228, 9.876], [4.96, 6.448, 10.781], [10.387, 0.167, 5.793], [2.803, 8.039, 6.172], [2.924, 4.26, 7.163], [8.099, 0.752, 11.032], [10.269, 0.291, 7.403], [5.358, 2.906, 20.311], [5.38, 9.822, 20.456], [6.387, 4.568, 21.964], [8.569, 0.247, 16.911], [2.112, 6.315, 22.94], [5.718, 5.014, 17.558], [7.47, 9.897, 14.093], [1.689, 6.114, 19.31], [3.813, 5.051, 16.935], [4.171, 0.311, 15.17], [5.84, 10.47, 16.229], [8.841, 7.919, 20.972], [9.798, 1.066, 22.718], [10.259, 6.293, 18.76], [8.725, 1.135, 20.939], [6.386, 1.068, 21.971], [8.584, 2.816, 23.065], [3.442, 8.066, 22.902], [7.275, 6.321, 21.345], [4.226, 6.732, 15.704], [5.165, 0.428, 13.469], [2.113, 9.812, 22.944], [4.351, 8.091, 21.043], [7.276, 2.817, 21.346], [2.464, 2.733, 18.706], [8.582, 6.31, 23.061], [10.306, 10.244, 18.939], [6.416, 1.0, 18.59], [1.158, 8.961, 17.126], [8.793, 7.862, 17.308], [9.799, 4.567, 22.705], [3.554, 9.702, 16.883], [7.554, 9.248, 16.054], [3.438, 1.064, 22.891], [0.361, 2.808, 22.002], [7.74, 6.015, 19.329], [7.276, 9.818, 21.349], [8.887, 4.513, 20.964], [3.395, 4.747, 19.092], [8.581, 9.812, 23.071], [0.36, 6.314, 22.005], [0.36, 9.812, 22.013], [6.385, 8.068, 21.972], [1.073, 4.561, 23.778], [4.355, 4.621, 21.038], [4.352, 1.075, 21.083], [5.154, 9.846, 18.2], [9.386, 4.487, 18.934], [6.026, 2.956, 18.115], [9.553, 2.636, 17.55], [9.798, 8.066, 22.714], [9.625, 8.316, 19.105], [3.44, 4.568, 22.89], [2.841, 6.326, 21.058], [8.779, 4.93, 16.808], [3.731, 8.488, 19.101], [7.329, 7.129, 15.36], [2.912, 2.773, 20.973], [2.521, 7.942, 16.0], [5.297, 6.348, 20.548], [1.072, 1.066, 23.787], [8.542, 0.971, 18.8], [6.254, 8.329, 17.573], [4.162, 2.874, 17.519], [9.189, 2.988, 14.827], [2.112, 2.813, 22.938], [1.071, 8.061, 23.785], [7.898, 9.607, 19.446], [2.043, 9.804, 18.874], [0.868, 4.1, 19.327], [7.81, 3.005, 19.325], [2.852, 9.892, 21.088], [7.098, 6.509, 17.502], [9.644, 6.896, 15.445], [0.759, 4.53, 10.305], [2.748, 1.644, 15.388], [1.133, 8.114, 19.696], [1.222, 7.108, 14.779], [7.13, 2.863, 16.502], [1.724, 7.122, 12.369], [1.224, 3.447, 14.168], [0.184, 0.322, 16.374], [10.261, 2.551, 13.199], [1.508, 1.192, 17.95], [7.014, 10.146, 11.562], [9.578, 9.062, 15.188], [2.6, 0.784, 12.48], [3.621, 0.853, 19.172], [9.387, 9.658, 13.296], [5.687, 6.766, 14.213], [2.674, 9.529, 14.43], [0.477, 0.678, 14.093]]}, "structure_after_r2SCAN": {"cell_angstrom": [10.5, 10.5, 29.0], "elements": "O O Si O Si Si Si O O O O Si O O O O O O O Si O Si O Si O Si Si O O Si O Si O O O O O Si O O Si O Si Si O O Si O O O O Si Si O O O Si O Si O O O O O O O O Si O Si Si O O O O O Hf O O Hf Hf Hf O O Hf O O O O O Hf O O Hf Hf Hf Hf O O O O O Hf O Hf O O O Hf O O O O O O O Hf Hf Hf Hf Hf O Hf Hf O O O O O O Hf O O Hf O O O Hf O O Hf O O O Sc Y Y O O O O Y O Y Sc O O O O O Sc Sc O O", "tags": "10101110010010010110101010010010010000111011101000000100111001110110001011212111111121122221121212111121122121122222111111212111111121111221111111111111111111111111", "positions_angstrom": [[3.532, 1.542, 10.114], [4.858, 1.587, 7.681], [6.323, 5.874, 10.172], [4.294, 5.002, 6.76], [1.619, 10.393, 13.146], [2.871, 2.189, 11.478], [8.648, 3.479, 15.988], [9.667, 4.363, 6.164], [8.791, 8.791, 8.307], [1.414, 2.85, 11.177], [9.619, 6.216, 7.827], [8.195, 3.984, 6.785], [5.672, 4.992, 13.304], [8.882, 0.385, 5.213], [7.023, 5.058, 6.429], [9.284, 3.561, 10.774], [2.601, 3.229, 5.948], [2.36, 5.956, 10.154], [7.258, 1.957, 10.164], [2.325, 1.642, 6.049], [1.977, 3.914, 16.543], [7.65, 1.052, 6.058], [2.365, 6.56, 17.232], [9.894, 7.629, 8.564], [5.462, 8.468, 12.918], [5.708, 5.776, 7.016], [1.197, 8.036, 6.288], [10.324, 5.681, 11.822], [0.794, 8.129, 7.885], [0.125, 5.529, 6.734], [9.072, 7.693, 12.73], [8.999, 10.402, 8.313], [2.305, 1.253, 7.652], [3.252, 5.86, 12.898], [0.942, 1.291, 5.306], [7.701, 0.554, 7.61], [5.988, 5.991, 8.604], [3.509, 1.893, 8.559], [7.714, 6.56, 10.733], [8.923, 1.14, 12.226], [4.136, 4.559, 13.154], [0.524, 9.231, 5.435], [6.176, 9.885, 12.794], [3.57, 7.09, 10.095], [0.776, 9.305, 12.336], [8.339, 3.732, 8.382], [2.267, 3.276, 15.064], [3.242, 3.494, 8.568], [4.696, 9.592, 7.125], [5.389, 7.23, 6.355], [7.774, 2.646, 6.006], [4.857, 0.524, 6.423], [4.173, 8.086, 7.032], [6.643, 4.318, 10.413], [3.883, 7.493, 8.526], [3.593, 0.827, 5.44], [7.906, 3.422, 9.96], [3.032, 8.256, 11.016], [9.178, 6.79, 11.411], [1.544, 5.079, 7.394], [6.196, 0.616, 5.525], [3.694, 4.09, 14.738], [3.848, 3.26, 12.196], [10.06, 7.434, 10.148], [0.556, 6.672, 5.667], [9.155, 0.272, 9.855], [4.969, 6.476, 10.767], [10.387, 0.167, 5.793], [2.803, 8.039, 6.172], [2.924, 4.26, 7.163], [8.033, 0.787, 10.933], [10.269, 0.291, 7.403], [5.401, 3.024, 20.024], [5.423, 9.933, 20.169], [6.439, 4.686, 21.662], [8.568, 0.38, 16.613], [2.164, 6.433, 22.639], [5.716, 5.114, 17.32], [7.422, 9.899, 13.856], [1.688, 6.227, 19.073], [3.807, 5.152, 16.71], [4.12, 0.403, 14.932], [5.805, 10.58, 15.975], [8.889, 8.042, 20.673], [9.849, 1.184, 22.417], [10.28, 6.413, 18.472], [8.771, 1.256, 20.636], [6.438, 1.186, 21.669], [8.635, 2.934, 22.764], [3.494, 8.184, 22.6], [7.327, 6.439, 21.044], [4.204, 6.834, 15.506], [5.154, 0.546, 13.246], [2.164, 9.93, 22.642], [4.405, 8.2, 20.757], [7.328, 2.935, 21.044], [2.476, 2.837, 18.454], [8.633, 6.428, 22.759], [10.3, 10.368, 18.624], [6.445, 1.116, 18.319], [1.14, 9.034, 16.918], [8.773, 7.953, 17.01], [9.851, 4.684, 22.404], [3.53, 9.788, 16.628], [7.532, 9.353, 15.831], [3.49, 1.182, 22.59], [0.413, 2.926, 21.701], [7.778, 6.129, 19.043], [7.328, 9.936, 21.047], [8.935, 4.624, 20.663], [3.405, 4.855, 18.833], [8.633, 9.93, 22.77], [0.412, 6.432, 21.703], [0.412, 9.93, 21.712], [6.437, 8.186, 21.671], [1.124, 4.679, 23.477], [4.409, 4.745, 20.745], [4.409, 1.193, 20.789], [5.151, 9.969, 17.934], [9.416, 4.614, 18.625], [6.04, 3.069, 17.826], [9.578, 2.778, 17.193], [9.85, 8.184, 22.413], [9.645, 8.424, 18.782], [3.492, 4.686, 22.589], [2.903, 6.451, 20.775], [8.747, 5.08, 16.523], [3.748, 8.591, 18.83], [7.236, 7.253, 15.102], [2.952, 2.879, 20.681], [2.483, 8.019, 15.796], [5.35, 6.464, 20.243], [1.124, 1.184, 23.486], [8.549, 1.092, 18.494], [6.262, 8.45, 17.345], [4.167, 2.979, 17.258], [9.128, 3.274, 14.48], [2.163, 2.931, 22.637], [1.123, 8.179, 23.484], [7.929, 9.718, 19.147], [2.061, 9.906, 18.641], [0.879, 4.213, 19.064], [7.844, 3.129, 19.016], [2.894, 10.012, 20.794], [7.083, 6.616, 17.226], [9.54, 6.968, 15.071], [0.756, 4.557, 10.137], [2.684, 1.719, 15.194], [1.137, 8.232, 19.457], [1.176, 7.19, 14.571], [7.13, 2.983, 16.208], [1.682, 7.178, 12.293], [1.225, 3.513, 13.901], [0.206, 0.411, 16.156], [10.174, 2.716, 12.911], [1.527, 1.292, 17.728], [6.97, 10.132, 11.359], [9.566, 9.167, 14.964], [2.608, 0.898, 12.402], [3.675, 0.954, 18.886], [9.37, 9.744, 13.119], [5.587, 6.849, 13.978], [2.602, 9.601, 14.227], [0.411, 0.772, 13.863]]}, "run_times": ["melt and quench of 2 cells with the learned potential PET-MAD, 64 runs (164 atoms): 2,066 to 5,312 s each on 4 vCPUs (AMD EPYC, Intel Xeon).", "r²SCAN relaxation, 128 runs (164 atoms): 88 to 698 s each on 16 vCPUs (AMD EPYC, Intel Xeon).", "HSE06 single point, 4 runs (164 atoms): 453 to 908 s each on 16 vCPUs (AMD EPYC, Intel Xeon)."]}